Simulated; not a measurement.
{"material": "amorphous SiO₂/largely crystalline HfO₂ with an oxide layer of 75% Ac and 25% Gd", "family": "dipole layers between amorphous silica and largely crystalline hafnia", "design": {"dopant": "Gd", "codopant": "Ac", "share": 75}, "added_cations_1e14_per_cm2": {"Ac": 5.44, "Gd": 1.81}, "method": "Learned potentials made this structure. NEP89 quenched the two films, and PET-MAD relaxed them, and then, with every mass set to 25 u, melted the middle of the stack at 5000 K, held it at 3200 K for 4.5 ps, cooled it to 1400 K in 9 ps and then to 100 K, and relaxed it. r²SCAN in VASP at 420 eV (PAW, Γ point, dipole correction) then relaxed it for up to 12 steps, towards 0.12 eV/Å. Atoms tagged 0 stayed where the potentials put them, and those tagged 2 moved as one body. A threshold shift is the vacuum step of a blank, which is the same stack with a layer of HfO₂, less this stack's. The learned potential is poor for open 4f shells, so it melted Y in place of Gd, and only the DFT relaxation tells the two apart. There Gd is trivalent, with its 4f electrons held in the core, so their levels are left out of the gap. Our DFT code has no PAW file of Eu, Gd or Yb with 4f in the core, so VASP calculated these cells. The undoped ones are our DFT code's.", "check_against_measurements": "This method missed its check: for six elements, differences between mean shifts were 0.32 V off, where 0.25 was allowed and predicting no change gives 0.44. That supports a large change's direction, and not its size. The other quantities are unchecked. No measured shift was compared for Ac. Measured with Gd alone, in other stacks: about −0.35 V from a cap of unknown dose, though +0.11 V without the gate's silicon overlayer (Caraveo-Frescas et al., Applied Physics Letters, 2012).", "limits": "There is no silicon channel, gate metal or fixed charge, and the layer was put at the interface by hand. The potentials have no explicit long-range electrostatics. PET-MAD's energies favour large dipoles more than r²SCAN's do, so it probably exaggerates differences between layers. The slab's free faces can set its gap. The melt's height is fixed by an assumed volume for each oxide, which the added thickness mostly repeats.", "note": "This is one small glass. Its step scatters from glass to glass by 0.6 to 1.2 V, depending on the layer, so only the mean of many is a prediction. A state's shares are of its weight inside VASP's PAW spheres, and another division would give other shares.", "zero_of_the_shifts": "The blank only adds HfO₂ to HfO₂, which should shift nothing, yet its vacuum step lies 0.26 ± 0.05 V from that of the stack with no layer, for an unknown cause. So the zero of these shifts is unsure by about that much, and those from the blank were mostly more negative than the measured ones.", "threshold_shift_of_all_cells_V": {"mean": -0.62, "standard_error": 0.065, "cells": 128, "mean_from_the_stack_with_no_layer": -0.355}, "r2SCAN": {"vacuum_step_hafnia_less_silica_eV": -0.699, "slab_gap_eV": 4.492, "highest_filled_state_shares": {"Si": 0.0, "O": 0.87, "Hf": 0.02, "Ac": 0.09, "Gd": 0.02}, "lowest_empty_state_shares": {"Si": 0.03, "O": 0.25, "Hf": 0.61, "Ac": 0.09, "Gd": 0.02}, "threshold_shift_V": -0.719, "largest_force_left_eV_per_angstrom": 0.145, "dopants": {"Ac": {"effective_coordination_number": 5.46, "oxygen_bond_angstrom": 2.521, "share_of_its_oxygens_on_Si": 0.73, "share_of_its_oxygens_on_Hf": 0.35}, "Gd": {"effective_coordination_number": 5.09, "oxygen_bond_angstrom": 2.279, "share_of_its_oxygens_on_Si": 0.75, "share_of_its_oxygens_on_Hf": 0.25}}, "Si_O_Si_bridges": 38, "oxygens_on_one_Si": 20, "O_O_bonds": 0}, "structure_from_the_learned_potentials": {"cell_angstrom": [10.5, 10.5, 30.0], "elements": "Si O O Si Si Si Si O O Si Si O Si O O O O O O Si O O Si O O O O Si O Si O Si O O O O O O Si O O O Si O Si O Si Si O Si O Si Si O O Si O O O O O O O Si O Si O O O O O O O O O Hf Hf Hf O O O Hf O Hf O Hf O Hf Hf Hf O O O Hf O O Hf Hf O O Hf Hf O O O Hf O O Hf O O Hf O O O O O Hf Hf O O Hf O O Hf O O Hf Hf O O O O O O O O O O O Hf O O O O Ac O Gd Gd Ac O O Ac Ac O Ac O Ac O O O O O O", "tags": "00011000001101010111011001100101111101110100111110001101111001001010101012121222221222212211211211212121112211121121212211221222211121121121112211111111111111111111", "positions_angstrom": [[0.76, 0.581, 6.091], [4.452, 4.374, 8.257], [8.65, 3.185, 6.98], [4.142, 2.324, 11.12], [9.938, 5.467, 10.328], [4.683, 7.5, 6.79], [5.706, 1.906, 6.184], [0.191, 9.733, 6.798], [2.17, 0.05, 5.438], [8.631, 1.666, 6.391], [7.238, 6.474, 11.08], [4.17, 7.507, 10.855], [9.533, 9.768, 7.94], [8.587, 5.46, 11.242], [4.379, 6.017, 6.178], [0.592, 4.96, 11.31], [1.183, 1.844, 7.016], [3.871, 2.313, 16.111], [10.219, 6.977, 9.824], [7.4, 2.631, 16.104], [5.341, 3.475, 5.919], [8.001, 0.949, 11.445], [5.761, 7.48, 15.744], [3.704, 10.429, 7.694], [3.813, 7.754, 8.146], [5.865, 0.008, 9.736], [2.624, 5.864, 9.504], [9.352, 4.511, 7.584], [2.787, 3.875, 6.28], [1.998, 1.582, 13.039], [4.206, 8.718, 5.8], [0.918, 4.22, 12.722], [10.193, 9.669, 9.437], [6.966, 4.035, 16.823], [1.1, 2.634, 12.224], [5.586, 8.67, 16.855], [7.197, 1.58, 5.641], [6.0, 10.287, 12.458], [3.212, 4.381, 9.325], [7.572, 7.824, 11.845], [8.646, 0.603, 7.633], [3.724, 3.851, 10.788], [1.56, 3.396, 7.228], [2.054, 3.38, 8.773], [3.21, 7.401, 9.6], [3.548, 1.837, 12.556], [0.383, 8.425, 10.223], [2.548, 1.426, 16.021], [1.933, 8.382, 9.842], [7.62, 7.162, 7.939], [9.89, 1.242, 5.398], [4.726, 0.668, 8.724], [6.424, 0.622, 11.164], [5.772, 2.193, 11.3], [8.622, 8.436, 7.936], [0.989, 9.135, 13.227], [7.127, 6.728, 9.451], [3.763, 1.411, 9.84], [4.488, 6.398, 15.777], [9.582, 4.357, 9.18], [0.354, 4.46, 6.949], [0.158, 8.681, 11.832], [4.675, 0.869, 5.464], [4.265, 4.461, 6.633], [7.654, 10.029, 14.782], [3.661, 10.243, 6.068], [6.213, 5.471, 11.866], [8.454, 5.859, 7.355], [1.716, 0.034, 12.778], [5.608, 1.663, 7.8], [5.385, 8.176, 14.315], [6.298, 7.531, 7.052], [2.393, 8.512, 20.701], [6.584, 1.58, 24.6], [2.214, 6.99, 18.697], [5.146, 1.579, 23.074], [6.149, 1.348, 19.002], [10.401, 5.075, 23.07], [6.258, 10.328, 22.787], [9.029, 5.074, 24.538], [3.732, 6.835, 22.595], [10.396, 1.579, 23.071], [10.088, 10.406, 18.956], [5.144, 8.581, 23.08], [3.73, 10.332, 22.592], [7.731, 10.328, 24.172], [8.99, 3.319, 22.587], [3.654, 6.808, 20.347], [7.734, 6.827, 24.172], [7.735, 3.324, 24.17], [2.647, 4.596, 19.537], [9.797, 5.139, 17.018], [3.773, 8.584, 24.552], [0.917, 5.255, 18.589], [7.555, 8.562, 20.706], [8.984, 6.829, 22.588], [3.525, 10.265, 20.462], [8.688, 10.306, 20.452], [1.332, 8.58, 24.599], [10.145, 5.124, 20.988], [2.481, 6.829, 24.177], [9.104, 3.419, 20.458], [6.267, 3.328, 22.779], [10.198, 1.562, 20.91], [10.082, 8.634, 20.877], [3.895, 3.311, 20.524], [1.018, 3.327, 22.779], [6.59, 5.075, 24.6], [0.958, 1.449, 19.19], [8.046, 4.942, 19.534], [4.753, 5.111, 21.008], [2.483, 3.327, 24.173], [2.082, 8.09, 13.78], [2.143, 10.248, 18.904], [1.01, 6.829, 22.786], [4.888, 8.528, 20.845], [1.008, 10.33, 22.786], [8.765, 6.862, 20.429], [2.479, 10.33, 24.176], [9.025, 8.579, 24.542], [1.834, 4.829, 16.854], [6.119, 8.52, 19.081], [3.774, 1.58, 24.548], [3.739, 3.326, 22.591], [7.993, 5.644, 17.508], [6.259, 6.83, 22.788], [1.338, 5.076, 24.599], [10.395, 8.58, 23.072], [5.15, 5.076, 23.075], [0.54, 8.658, 17.17], [6.864, 2.632, 14.553], [0.056, 3.331, 18.98], [8.981, 10.33, 22.585], [6.607, 1.467, 16.938], [5.007, 1.472, 20.926], [6.585, 8.578, 24.602], [1.375, 1.8, 17.104], [4.878, 10.273, 18.937], [1.332, 1.582, 24.601], [7.753, 1.814, 20.155], [0.905, 8.586, 19.254], [2.502, 1.739, 20.404], [3.778, 5.078, 24.544], [9.024, 1.574, 24.545], [1.741, 1.943, 14.623], [4.22, 4.456, 17.172], [10.244, 9.459, 14.202], [8.326, 9.529, 12.811], [0.266, 3.597, 15.796], [2.596, 8.118, 16.299], [5.068, 3.058, 18.901], [2.179, 4.861, 13.451], [9.15, 10.008, 16.545], [7.815, 3.386, 12.515], [10.215, 6.848, 19.056], [5.434, 0.195, 14.826], [4.929, 6.85, 18.835], [4.069, 6.505, 12.919], [7.725, 7.334, 18.567], [7.464, 10.174, 18.752], [7.158, 6.694, 15.952], [2.969, 10.401, 15.773], [8.994, 2.277, 16.132], [10.075, 4.093, 13.68]]}, "structure_after_r2SCAN": {"cell_angstrom": [10.5, 10.5, 30.0], "elements": "Si O O Si Si Si Si O O Si Si O Si O O O O O O Si O O Si O O O O Si O Si O Si O O O O O O Si O O O Si O Si O Si Si O Si O Si Si O O Si O O O O O O O Si O Si O O O O O O O O O Hf Hf Hf O O O Hf O Hf O Hf O Hf Hf Hf O O O Hf O O Hf Hf O O Hf Hf O O O Hf O O Hf O O Hf O O O O O Hf Hf O O Hf O O Hf O O Hf Hf O O O O O O O O O O O Hf O O O O Ac O Gd Gd Ac O O Ac Ac O Ac O Ac O O O O O O", "tags": "00011000001101010111011001100101111101110100111110001101111001001010101012121222221222212211211211212121112211121121212211221222211121121121112211111111111111111111", "positions_angstrom": [[0.76, 0.581, 6.091], [4.452, 4.374, 8.257], [8.65, 3.185, 6.98], [4.116, 2.297, 11.085], [9.951, 5.461, 10.321], [4.683, 7.5, 6.79], [5.706, 1.906, 6.184], [0.191, 9.733, 6.798], [2.17, 0.05, 5.438], [8.631, 1.666, 6.391], [7.225, 6.448, 11.043], [4.176, 7.521, 10.836], [9.533, 9.768, 7.94], [8.603, 5.48, 11.223], [4.379, 6.017, 6.178], [0.63, 4.954, 11.28], [1.183, 1.844, 7.016], [3.686, 2.013, 15.987], [10.236, 6.937, 9.726], [7.284, 2.459, 15.924], [5.341, 3.475, 5.919], [7.984, 0.947, 11.322], [5.738, 7.266, 15.502], [3.704, 10.429, 7.694], [3.813, 7.754, 8.146], [5.848, -0.034, 9.683], [2.634, 5.868, 9.497], [9.352, 4.511, 7.584], [2.787, 3.875, 6.28], [1.946, 1.431, 12.853], [4.206, 8.718, 5.8], [0.85, 4.05, 12.621], [10.189, 9.662, 9.424], [6.87, 3.883, 16.625], [1.07, 2.502, 12.028], [5.473, 8.388, 16.673], [7.197, 1.58, 5.641], [5.996, 10.263, 12.377], [3.209, 4.384, 9.327], [7.554, 7.808, 11.765], [8.646, 0.603, 7.633], [3.704, 3.843, 10.793], [1.56, 3.396, 7.228], [2.054, 3.38, 8.773], [3.214, 7.412, 9.596], [3.514, 1.77, 12.496], [0.373, 8.382, 10.162], [2.376, 1.112, 15.83], [1.92, 8.375, 9.785], [7.62, 7.162, 7.939], [9.89, 1.242, 5.398], [4.726, 0.668, 8.724], [6.414, 0.6, 11.097], [5.738, 2.161, 11.208], [8.622, 8.436, 7.936], [0.992, 9.041, 13.1], [7.104, 6.695, 9.416], [3.73, 1.414, 9.79], [4.504, 6.127, 15.485], [9.582, 4.357, 9.18], [0.354, 4.46, 6.949], [0.111, 8.551, 11.76], [4.675, 0.869, 5.464], [4.265, 4.461, 6.633], [7.591, 9.802, 14.699], [3.661, 10.243, 6.068], [6.198, 5.421, 11.785], [8.454, 5.859, 7.355], [1.751, -0.118, 12.516], [5.608, 1.663, 7.8], [5.337, 7.997, 14.106], [6.298, 7.531, 7.052], [2.28, 8.257, 20.482], [6.455, 1.335, 24.348], [2.042, 6.739, 18.516], [5.017, 1.334, 22.822], [6.022, 1.112, 18.812], [10.272, 4.829, 22.818], [6.129, 10.082, 22.535], [8.9, 4.828, 24.286], [3.603, 6.589, 22.342], [10.267, 1.333, 22.819], [9.965, 10.153, 18.788], [5.014, 8.335, 22.828], [3.601, 10.087, 22.339], [7.602, 10.082, 23.92], [8.861, 3.073, 22.334], [3.492, 6.523, 20.113], [7.605, 6.581, 23.92], [7.606, 3.078, 23.918], [2.482, 4.465, 19.531], [9.745, 4.967, 16.833], [3.644, 8.339, 24.3], [0.783, 5.025, 18.458], [7.429, 8.314, 20.497], [8.855, 6.583, 22.335], [3.41, 10.013, 20.227], [8.546, 10.047, 20.229], [1.203, 8.334, 24.347], [10.041, 4.864, 20.745], [2.352, 6.583, 23.924], [8.994, 3.165, 20.206], [6.138, 3.082, 22.526], [10.097, 1.329, 20.695], [9.94, 8.379, 20.67], [3.778, 3.1, 20.295], [0.888, 3.081, 22.527], [6.461, 4.829, 24.348], [0.837, 1.19, 18.992], [7.972, 4.675, 19.284], [4.686, 4.872, 20.783], [2.354, 3.081, 23.921], [2.018, 7.926, 13.634], [2.005, 9.998, 18.737], [0.881, 6.583, 22.534], [4.767, 8.301, 20.62], [0.879, 10.084, 22.533], [8.614, 6.623, 20.199], [2.35, 10.084, 23.924], [8.896, 8.333, 24.29], [1.78, 4.525, 16.801], [5.967, 8.279, 18.853], [3.645, 1.334, 24.296], [3.61, 3.08, 22.338], [7.934, 5.453, 17.273], [6.13, 6.584, 22.536], [1.208, 4.831, 24.347], [10.266, 8.334, 22.82], [5.021, 4.831, 22.823], [0.473, 8.418, 17.009], [6.712, 2.448, 14.396], [-0.046, 3.066, 18.755], [8.852, 10.084, 22.333], [6.516, 1.308, 16.797], [4.894, 1.231, 20.706], [6.456, 8.332, 24.35], [1.151, 1.423, 16.884], [4.739, 10.048, 18.707], [1.203, 1.337, 24.348], [7.652, 1.574, 19.93], [0.769, 8.337, 19.05], [2.411, 1.533, 20.131], [3.649, 4.832, 24.292], [8.895, 1.328, 24.293], [1.606, 1.687, 14.434], [4.185, 4.196, 16.897], [10.288, 9.496, 14.073], [8.323, 9.521, 12.712], [0.23, 3.41, 15.611], [2.55, 7.821, 16.17], [4.932, 2.823, 18.696], [2.052, 4.583, 13.522], [9.209, 9.98, 16.345], [7.714, 3.364, 12.413], [10.05, 6.623, 18.846], [5.34, -0.005, 14.728], [4.728, 6.637, 18.598], [3.975, 6.312, 12.81], [7.524, 7.042, 18.406], [7.306, 9.93, 18.575], [7.16, 6.513, 15.71], [2.834, 10.105, 15.553], [8.882, 2.147, 15.946], [9.959, 3.893, 13.488]]}, "run_times": ["melt and quench of 2 cells with the learned potential PET-MAD, 64 runs (164 atoms): 2,941 to 5,178 s each on 4 vCPUs (AMD EPYC, Intel Xeon).", "r²SCAN relaxation in VASP, 128 runs (164 atoms): 1,108 to 4,688 s each on 16 vCPUs (AMD EPYC, Intel Xeon).", "HSE06 single point in VASP, 4 runs (164 atoms): 1,620 to 2,258 s each on 16 vCPUs (AMD EPYC, Intel Xeon)."]}